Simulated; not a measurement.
{"formula": "InGaSn2S5", "space_group": "Cmc2_1", "property": "electric field gradients and quadrupole couplings", "method": {"name": "r²SCAN+rVV10", "program": "dft", "known_error": "In our tests on 74 crystals, 83 quadrupole couplings of various elements lay typically 10% from the measured ones, and within 25% four times in five, though small ones can be far off."}, "notes": ["The gradients are for atoms at rest. Vzz is the tensor's principal value of largest size. A coupling is the size of eQVzz/h, for the isotope's tabulated quadrupole moment Q (Stone, IAEA, INDC(NDS)-0833, 2021). A site's number counts its element's sites in the structure's order.", "Spin–orbit coupling is left out, which can move the gradients at and beside In and Sn. In our tests it moved some heavy elements' by next to nothing, and Bi's in Bi₂Se₃ by over half."], "caution": "The crystal's structure or ground state is in some doubt; see the notes after the results.", "structure": {"cell": {"a": 3.765, "b": 17.27, "c": 12.643}, "sites": [["In", "4a", 0, 0.1982, 0], ["Ga", "4a", 0, 0.4501, 0.4009], ["Sn", "4a", 0, 0.127, 0.2977], ["Sn", "4a", 0, 0.1377, 0.6431], ["S", "4a", 0, 0.0384, 0.0069], ["S", "4a", 0, 0.2939, 0.646], ["S", "4a", 0, 0.3201, 0.3589], ["S", "4a", 0, 0.3484, 0.997], ["S", "4a", 0, 0.479, 0.7529]], "relaxed_in": "r²SCAN+rVV10", "starting_structure": "a calculated one from the Alexandria database"}, "values": {"sites": {"In": {"Vzz_1e21_V_per_m2": 3.22, "asymmetry": 0.18, "isotope": "115In", "quadrupole_coupling_size_MHz": 60.2, "highest_NQR_line_MHz": 10.0}, "Ga": {"Vzz_1e21_V_per_m2": -3.7, "asymmetry": 0.38, "Vzz_axis": "towards a neighbouring S", "isotope": "69Ga", "quadrupole_coupling_size_MHz": 15.3, "highest_NQR_line_MHz": 7.83}, "Sn1": {"Vzz_1e21_V_per_m2": 17.0, "asymmetry": 0.4}, "Sn2": {"Vzz_1e21_V_per_m2": -13.3, "asymmetry": 0.5}, "S1": {"Vzz_1e21_V_per_m2": 7.2, "asymmetry": 0.52, "isotope": "33S", "quadrupole_coupling_size_MHz": 12.1, "highest_NQR_line_MHz": 6.31}, "S2": {"Vzz_1e21_V_per_m2": 1.44, "asymmetry": 0.37, "isotope": "33S", "quadrupole_coupling_size_MHz": 2.42, "highest_NQR_line_MHz": 1.24}, "S3": {"Vzz_1e21_V_per_m2": 2.92, "asymmetry": 0.53, "isotope": "33S", "quadrupole_coupling_size_MHz": 4.9, "highest_NQR_line_MHz": 2.56}, "S4": {"Vzz_1e21_V_per_m2": -2.98, "asymmetry": 0.57, "isotope": "33S", "quadrupole_coupling_size_MHz": 5.0, "highest_NQR_line_MHz": 2.63}, "S5": {"Vzz_1e21_V_per_m2": 5.36, "asymmetry": 0.32, "isotope": "33S", "quadrupole_coupling_size_MHz": 9.0, "highest_NQR_line_MHz": 4.57}}}, "ground_state": {"method": "r²SCAN+rVV10", "program": "dft", "energy_above_hull_meV_per_atom": 18, "magnetic_order": "none"}, "notes_on_the_results": {"notes": ["By Löwdin's projections, Ga's p orbital along the axis of Vzz holds 0.59 electrons, and the two across it 0.56 each on average. These counts move charge from anions to cations, so they compare only between sites with like neighbours, and to about 0.03 electron. In our tests an imbalance of under 0.2 electron followed the gradient poorly.", "The remaining notes are on the crystal's structure and ground state.", "At its size, the gap in r²SCAN+rVV10 is typically 20 to 40% too narrow, by our tests, and can be under half the real one."]}, "run_times": {"this_property": ["r²SCAN+rVV10 single point with electric field gradients (18 atoms, 120 k-points): 14 s on 16 vCPUs (AMD EPYC).", "r²SCAN+rVV10 single point (18 atoms, 120 k-points): 22 s on 16 vCPUs (AMD EPYC).", "Together these used 9.6 vCPU-minutes."]}}